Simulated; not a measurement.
{"formula": "NiPt3", "space_group": "Pmm2", "property": "band gap", "method": {"name": "HSE06, without phonons or spin–orbit coupling", "program": "dft", "known_error": "In our tests HSE06 closed several narrow gaps, of up to 0.3 eV, and an optical one of 0.75 eV. A zero can also be false where the real crystal has a lower symmetry."}, "notes": ["The remaining notes are on the crystal's structure and ground state.", "r²SCAN can give a metal moments that are too large, or that the real one lacks, and can choose the wrong order."], "structure": {"cell": {"a": 2.722, "b": 4.574, "c": 4.665}, "sites": [["Ni", "1a", 0, 0, 0], ["Pt", "1b", 0, 0.5, 0.3409], ["Pt", "1c", 0.5, 0, 0.4915], ["Pt", "1d", 0.5, 0.5, 0.8431]], "relaxed_in": "r²SCAN", "starting_structure": "a calculated one from the Alexandria database"}, "values": {"band_gap_eV": 0.0}, "ground_state": {"method": "r²SCAN", "program": "dft", "energy_above_hull_meV_per_atom": 93, "band_gap_eV": 0.0, "band_gap_with_spin_orbit_eV": 0.0, "magnetic_order": "ferromagnetic"}, "notes_on_the_results": {"notes": ["Neither spin has a gap at the Fermi level in HSE06.", "The remaining notes are on the crystal's structure and ground state.", "Another structure of this formula, one built by analogy with a form of CoPt₃, in space group R-3m, lies 90 meV per atom below the crystal."]}, "run_times": {"this_property": ["HSE06 single point with band energies (4 atoms, 250 k-points, bands at 14 k-points, spin-polarised): 28 s on 16 vCPUs (AMD EPYC).", "HSE06 single point (4 atoms, 250 k-points, spin-polarised): 30 s on 16 vCPUs (AMD EPYC).", "Together these used 15 vCPU-minutes."]}}